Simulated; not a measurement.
{"formula": "Mn2Au6Al", "space_group": "P4_2/mnm", "property": "Bader charges", "method": {"name": "r²SCAN, with Bader's analysis of the density", "program": "our DFT code", "known_error": "In our tests on over 100 crystals, our DFT code's and VASP's mean charges of an element differed by 0.01 e in the median, and by about 0.3 e at most, in perchlorates, where our DFT code's match a calculation with all the electrons."}, "notes": ["Sites are numbered by element in the order of the structure's list, and are given only where an element's atoms differ by 0.05 e or more.", "A Bader charge is not an oxidation state: in a salt it's usually smaller, and in an alloy it also counts how the atoms share the space.", "Our own script averages the atoms' charges, and gives any maximum of the density on a bond between two like atoms of a non-metal or metalloid to those atoms.", "Electrons between the atoms, as in an electride, count as an atom's unless the density has a maximum there.", "The values leave out spin–orbit coupling.", "The remaining notes are on the crystal's structure and ground state.", "r²SCAN can give a metal moments that are too large, or that the real one lacks, and can choose the wrong order."], "structure": {"cell": {"a": 8.334, "c": 4.318}, "sites": [["Mn", "4f", 0.3019, 0.3019, 0], ["Au", "4g", 0.3709, 0.6291, 0], ["Au", "8i", 0.0268, 0.6768, 0], ["Al", "2a", 0, 0, 0]], "relaxed_in": "r²SCAN", "starting_structure": "a calculated one from the Alexandria database"}, "values": {"mean_charges_e": {"Mn": 1.06, "Au": -0.69, "Al": 2.0}, "charges_of_unlike_sites_e": {"Au1": -0.86, "Au2": -0.6}, "mean_basin_volumes_Å3": {"Mn": 10.8, "Au": 20.4, "Al": 6.0}}, "ground_state": {"method": "r²SCAN", "program": "our DFT code", "energy_above_hull_meV_per_atom": 8, "magnetic_order": "antiferromagnetic"}, "run_times": {"this_property": ["Our DFT code, r²SCAN single point with Bader charges (36 atoms, 144 k-points, spin-polarised): 85 s on 16 vCPUs (AMD EPYC)."]}}